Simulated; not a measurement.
{"formula": "Na4Ga3Ge3O12Br", "space_group": "P-43n", "property": "surface energy and band edges", "of": {"face": "(1 1 0)", "termination": "half a plane of Na2O2Br, with GaGe at 1.60 Å beneath it as cut"}, "method": {"name": "r²SCAN on a slab, with HSE06 for the band edges that are marked so", "program": "dft", "known_error": "In our tests on ten faces, ionisation energies were on average 0.4 eV off in HSE06 and 0.8 in r²SCAN, and up to 1.1 and 1.7 too low (MgO), and seven faces' affinities 0.3 and 0.4 eV off on average, and up to 0.9 and 1.2; the surface energy is untested."}, "notes": ["The band edges are the crystal's own, and leave out the face's states in the gap.", "The cut leaves half of one plane on each side, and a face that ends in a whole plane can have very different values.", "The cut breaks 6.7 Na–O (2.29 Å), 3.4 Ga–O (1.83 Å) and 3.4 Na–Br (2.81 Å) bonds per nm², for the two new faces together.", "The slab is bare and stoichiometric. A learned potential (PET-OMat) chose its cut and starting positions, from which r²SCAN relaxed it, with its middle held. A reconstruction may have been missed.", "The remaining notes are on the crystal's structure and ground state.", "The gap in r²SCAN is typically 20 to 30% too narrow, by our tests."], "caution": "Some of these results are doubtful; see the notes after them.", "values": {"surface_energy_J_per_m2": 0.72, "ionisation_energy_eV": 7.45, "electron_affinity_eV": 3.37, "ionisation_energy_hse06_eV": 8.01, "electron_affinity_hse06_eV": 3.06, "gap_at_face_eV": 3.35, "filled_surface_states_above_valence_top_eV": 0.72, "tensile_surface_stress_averaged_over_directions_N_per_m": -0.1, "outer_atoms_move_out_from_slab_middle_A": {"O": -0.68, "Na": {"least": -0.99, "greatest": -0.22}, "Br": -0.07}}, "structure": {"cell": {"a": 9.176}, "sites": [["Na", "8e", 0.1768, 0.1768, 0.1768], ["Ga", "6c", 0.25, 0.5, 0], ["Ge", "6d", 0.25, 0, 0.5], ["O", "24i", 0.0787, 0.3604, 0.6467], ["Br", "2a", 0, 0, 0]], "relaxed_in": "r²SCAN", "starting_structure": "a calculated one from the Materials Cloud three-dimensional crystals database, as copied in the data set Massive Atomic Diversity", "slab": {"atoms": 138, "thickness_A": 19.5, "surface_cell": {"a": 9.18, "b": 12.98, "gamma": 90.0}}}, "ground_state": {"method": "r²SCAN", "program": "dft", "energy_above_hull_meV_per_atom": 0, "magnetic_order": "none"}, "notes_on_the_results": {"notes": ["Relaxing forms new Ga–O bonds of 1.87 Å in place of severed ones.", "It moves Na atoms by up to 2.5 Å, so the values are of a face that has rearranged, and may no longer end as it was cut."]}, "run_times": {"this_property": ["The learned potential PET-OMat, first guess at the structure, which DFT may not use (46 atoms): 10 s on 4 vCPUs (AMD EPYC).", "The learned potential PET-OMat, screening and relaxations of candidate slabs, 7 runs: from 8 s (at most 128 atoms) to 8.2 min (at most 200 atoms, 4 faces) on 16 vCPUs, summing to 29 min.", "r²SCAN relaxation in a fixed cell, 4 runs (4 k-points, cell with vacuum): from 1.9 min (92 atoms, 6 steps) to 6.1 min (138 atoms, 6 steps) on 16 vCPUs, summing to 17 min.", "r²SCAN single point, 17 runs: from 26 s (92 atoms, 2 k-points, cell with vacuum) to 27 min (230 atoms, 18 k-points, cell with vacuum) on 16 vCPUs, summing to 94 min.", "r²SCAN single point, 4 runs (46 atoms): from 35 s (24 k-points) to 96 s (20 k-points) on 4 vCPUs (Intel Xeon), summing to 4.5 min.", "r²SCAN single point with band energies, 2 runs (cell with vacuum): 6.3 min (138 atoms, 6 k-points, bands at 14 k-points) and 50 min (230 atoms, 4 k-points, bands at 12 k-points) on 16 vCPUs (Intel Xeon).", "r²SCAN single point with band energies, 2 runs (46 atoms, bands at 1 k-point): 21 s (2×2×2 k-mesh) and 30 s (3×3×3 k-mesh) on 4 vCPUs (Intel Xeon).", "HSE06 single point, 3 runs: from 24 s (46 atoms, 2×2×2 k-mesh) to 3.2 min (138 atoms, 1 k-point, cell with vacuum) on 16 vCPUs, summing to 6.8 min.", "Together these used 55 vCPU-hours.", "These runs were for 6 cuts of its faces together."]}}